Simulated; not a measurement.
{"material": "amorphous Ge₄₄Te₅₆ oxide", "family": "optical oxide films and glasses", "design": {"base": "Te", "second": "Ge", "second_percent": 44, "third": null, "third_percent": 0, "fourth": null, "fourth_percent": 0}, "nominal_atomic_percent": {"Ge": 14.67, "O": 66.67, "Te": 18.67}, "method": "One cell of this glass, which learned potentials quenched from the melt and DFT then relaxed. One cell's values scatter about the glass's. Springs kept the hot anions from pairing. So fast a quench leaves more disorder than a real glass has, and the composition may really crystallise or unmix. VASP then calculated the cells in r²SCAN+rVV10 at one k-point, without spin. A cell counts as relaxed if no force is over 0.15 eV/Å. A learned potential proposes how the ions follow a strain or a field, and directions in which it slides are pinned. That can leave one cell's modulus a fifth too high. The moduli are Voigt's averages, an upper bound. Neighbours are counted within 1.32 times the cation's usual distance to its three nearest anions, and their means are over the cations. The mean bond length averages each kind of bond's median. The formation energy is from the elements' crystals and molecules, whose runs had their own cutoff and k-meshes, with no correction. The electrons' responses are plain r²SCAN's. The spectrum is of independent electrons on a finer mesh, with the empty bands raised by HSE06's shift. Tauc's line is fitted where α is 30,000 to 200,000 per cm, and no gap is given where it ends well below the cells' lowest transitions. The index is at 633 nm, from ε∞ in a finite field, with that spectrum's dispersion.", "check_against_measurements": {"summary": "Against measurements on dense films and bulk glasses of oxides and oxynitrides, this method's mean error, and its root-mean-square error in a change, were: density 1% low and 5% (45 cases); Young's modulus 18% low and 21% (29 cases); index 1% high and 3% (34 cases); dielectric constant κ 3% low and 37% (76 cases); Tauc gap 13% low and 23% (31 cases, and 1 with no value). Over amorphous materials of all sorts, they were 1% high and 2% for 50 bond lengths, and 1% high and 13% for 53 coordination numbers. No formation energy or thermal conductivity was compared.", "properties": {"density": {"bar": "met", "least_change_taken_as_resolved": "12%"}, "Young's modulus": {"bar": "missed, with an error in a change of 21% (23% among films), against a bar of 11% and 64% for predicting no change", "least_change_taken_as_resolved": "26%"}, "refractive index": {"bar": "missed, with an error in a change of 4.1% among films, against a bar of 3.5% and 19% for predicting no change", "least_change_taken_as_resolved": "7%"}, "dielectric constant κ": {"bar": "missed, with an error in a change of 37% (45% among films), against a bar of 15% and 90% for predicting no change", "least_change_taken_as_resolved": "57%"}, "Tauc gap": {"bar": "missed, with an error in a change of 23%, against a bar of 9% and 39% for predicting no change", "least_change_taken_as_resolved": "26%"}, "mean bond length": {"bar": "missed, with an error in a change of 2.7% among films, against a bar of 2% and 22% for predicting no change", "least_change_taken_as_resolved": "4%"}, "mean coordination number": {"bar": "missed, with an error in a change of 13% (15% among films), against a bar of 10% and 69% for predicting no change", "least_change_taken_as_resolved": "17%"}}}, "atoms_in_the_cell": {"Ge": 15, "O": 68, "Te": 19}, "density_g_per_cm3": 5.157, "youngs_modulus_gpa": 58.992, "mean_coordination": 4.176, "mean_bond_length_angstrom": 1.865, "formation_energy_ev_per_atom": -1.36, "bulk_modulus_gpa": 37.43, "shear_modulus_gpa": 23.839, "failures": [], "structure_from_the_learned_potential": {"cubic_cell_side_angstrom": 11.28, "positions_angstrom": {"Ge": [[9.227, 4.381, 10.55], [9.87, 9.768, 7.356], [9.694, 10.906, 10.193], [6.037, 0.655, 8.342], [0.574, 1.399, 1.788], [1.483, 8.666, 3.506], [5.899, 4.706, 2.534], [2.291, 10.28, 0.937], [7.775, 1.673, 0.566], [3.865, 7.269, 1.73], [6.687, 11.157, 3.93], [0.572, 0.395, 4.628], [0.401, 6.68, 5.972], [9.161, 1.42, 3.456], [8.698, 7.654, 5.575]], "O": [[6.152, 1.871, 0.039], [1.462, 0.516, 0.595], [8.781, 3.171, 3.696], [2.838, 3.788, 2.965], [7.561, 1.51, 8.602], [2.458, 1.788, 9.457], [7.528, 5.399, 2.77], [7.191, 9.756, 2.713], [4.713, 6.089, 2.815], [7.342, 3.489, 6.721], [8.942, 7.749, 3.838], [0.01, 8.625, 2.259], [4.792, 3.434, 9.321], [8.295, 0.201, 11.04], [0.639, 7.326, 4.406], [0.573, 2.965, 1.002], [5.272, 0.11, 2.755], [8.415, 0.073, 4.375], [6.584, 7.886, 7.732], [10.717, 0.867, 9.515], [4.302, 6.772, 0.128], [2.178, 4.343, 8.277], [10.883, 4.915, 10.82], [1.617, 0.586, 6.023], [8.24, 5.79, 10.51], [8.851, 3.019, 0.271], [9.213, 3.837, 8.824], [5.644, 4.622, 4.47], [5.137, 5.576, 6.98], [5.873, 6.185, 9.531], [8.977, 8.155, 1.153], [2.342, 10.039, 2.639], [9.985, 6.844, 6.453], [11.037, 8.091, 9.488], [2.519, 4.285, 10.87], [6.371, 8.742, 10.514], [0.547, 2.362, 7.645], [8.659, 9.263, 6.222], [5.816, 10.041, 5.062], [0.364, 4.347, 3.377], [0.418, 4.914, 5.842], [7.345, 6.559, 5.757], [10.552, 9.971, 0.132], [0.362, 9.988, 4.365], [10.352, 0.163, 6.944], [5.143, 1.063, 6.907], [1.562, 6.92, 7.259], [10.539, 1.55, 4.655], [2.265, 7.324, 2.333], [1.482, 1.315, 3.313], [3.885, 1.929, 4.642], [6.567, 1.638, 4.733], [1.913, 6.685, 9.838], [9.93, 5.158, 1.805], [3.027, 8.578, 4.668], [6.481, 10.274, 8.23], [2.968, 5.377, 5.206], [4.004, 9.355, 7.079], [4.798, 0.594, 9.545], [5.447, 3.001, 2.509], [9.096, 9.871, 8.911], [0.227, 9.141, 7.203], [5.998, 4.764, 0.728], [3.92, 10.597, 0.389], [7.742, 1.294, 2.267], [1.66, 8.952, 11.275], [10.239, 0.887, 2.08], [4.905, 8.666, 2.073]], "Te": [[1.161, 3.166, 9.402], [6.868, 5.982, 7.715], [11.101, 8.124, 0.298], [0.543, 4.839, 1.337], [6.539, 6.51, 0.028], [3.783, 2.126, 2.742], [1.445, 8.235, 8.652], [9.242, 9.262, 2.637], [9.205, 4.982, 3.581], [3.328, 5.383, 9.525], [8.758, 2.547, 7.506], [0.784, 0.478, 7.837], [5.69, 10.176, 1.216], [4.314, 2.159, 10.564], [1.667, 3.91, 4.745], [5.404, 2.627, 5.787], [4.694, 6.179, 5.057], [3.891, 10.14, 5.404], [5.391, 8.862, 8.896]]}}, "structure_relaxed_by_dft": {"cubic_cell_side_angstrom": 11.401, "positions_angstrom": {"Ge": [[9.268, 4.381, 10.684], [9.98, 9.883, 7.475], [9.815, 11.001, 10.318], [6.108, 0.643, 8.404], [0.571, 1.432, 1.848], [1.539, 8.79, 3.535], [5.913, 4.771, 2.554], [2.324, 10.446, 0.974], [7.859, 1.654, 0.579], [3.897, 7.358, 1.709], [6.752, 11.268, 3.899], [0.605, 0.414, 4.694], [0.437, 6.789, 6.034], [9.258, 1.397, 3.488], [8.815, 7.728, 5.661]], "O": [[6.229, 1.813, 0.05], [1.498, 0.578, 0.651], [8.931, 3.173, 3.742], [2.884, 3.849, 3.012], [7.659, 1.466, 8.65], [2.546, 1.849, 9.543], [7.593, 5.363, 2.755], [7.31, 9.834, 2.692], [4.774, 6.2, 2.816], [7.437, 3.473, 6.782], [8.995, 7.813, 3.904], [0.077, 8.812, 2.306], [4.964, 3.407, 9.394], [8.412, 0.205, 11.153], [0.708, 7.453, 4.473], [0.569, 3.021, 1.088], [5.349, 0.07, 2.715], [8.466, 0.064, 4.406], [6.711, 7.942, 7.867], [10.878, 0.807, 9.638], [4.3, 6.794, 0.106], [2.103, 4.421, 8.46], [10.928, 4.911, 10.977], [1.593, 0.702, 6.123], [8.246, 5.775, 10.626], [8.907, 3.035, 0.319], [9.242, 3.804, 8.968], [5.68, 4.702, 4.481], [5.195, 5.678, 7.001], [5.898, 6.215, 9.603], [9.141, 8.21, 1.238], [2.414, 10.18, 2.675], [10.125, 6.9, 6.488], [11.17, 8.224, 9.659], [2.547, 4.347, 11.0], [6.326, 8.858, 10.589], [0.542, 2.393, 7.834], [8.803, 9.349, 6.306], [5.868, 10.13, 5.018], [0.401, 4.474, 3.421], [0.501, 5.019, 5.897], [7.465, 6.618, 5.856], [10.634, 10.08, 0.185], [0.502, 10.106, 4.478], [10.48, 0.158, 7.057], [5.257, 1.05, 6.928], [1.535, 7.02, 7.392], [10.622, 1.491, 4.702], [2.302, 7.451, 2.335], [1.492, 1.367, 3.375], [3.946, 1.989, 4.688], [6.591, 1.637, 4.692], [1.886, 6.789, 9.974], [9.995, 5.153, 1.863], [3.141, 8.661, 4.641], [6.538, 10.368, 8.283], [3.021, 5.455, 5.219], [4.109, 9.434, 7.049], [4.873, 0.596, 9.624], [5.462, 3.058, 2.495], [9.187, 9.978, 9.026], [0.21, 9.23, 7.33], [6.021, 4.822, 0.732], [3.96, 10.764, 0.395], [7.836, 1.29, 2.292], [1.673, 9.127, 0.019], [10.348, 0.906, 2.1], [4.963, 8.76, 1.993]], "Te": [[1.2, 3.159, 9.582], [6.902, 6.041, 7.775], [11.27, 8.286, 0.397], [0.468, 4.892, 1.362], [6.547, 6.516, 11.364], [3.804, 2.197, 2.796], [1.405, 8.352, 8.765], [9.271, 9.338, 2.711], [9.232, 4.992, 3.613], [3.251, 5.498, 9.663], [8.836, 2.555, 7.604], [0.787, 0.511, 7.921], [5.708, 10.291, 1.161], [4.434, 2.185, 10.638], [1.685, 4.013, 4.776], [5.502, 2.607, 5.817], [4.737, 6.251, 5.071], [3.961, 10.225, 5.392], [5.452, 8.953, 8.934]]}}, "run_times": ["melt and quench on the learned potential PET-MAD-S 1.6 (with VASP's single points, to correct its pressure), 6 runs (102 atoms): 8,088 to 11,923 s each on 4 vCPUs (AMD EPYC).", "r²SCAN+rVV10 relaxation in VASP, 6 runs (102 atoms): 721 to 1,870 s each on 16 vCPUs (AMD EPYC, Intel Xeon).", "r²SCAN response to a field in VASP, 4 runs (102 atoms): 2,164 to 2,765 s each on 16 vCPUs (AMD EPYC).", "r²SCAN+rVV10 force constants in VASP, 4 runs (102 atoms): 874 to 1,802 s each on 16 vCPUs (AMD EPYC, Intel Xeon).", "r²SCAN+rVV10 elastic constants in VASP, 6 runs (102 atoms): 2,130 to 4,126 s each on 16 vCPUs (AMD EPYC).", "HSE06 levels in VASP, 4 runs (102 atoms): 260 to 365 s each on 16 vCPUs (AMD EPYC, Intel Xeon).", "r²SCAN optical spectrum in VASP, 4 runs (102 atoms): 451 to 1,703 s each on 16 vCPUs (AMD EPYC, Intel Xeon).", "r²SCAN response to a field in VASP (again, by damped steps, as the Born charges had missed their sum rule) (102 atoms): 5,111 s on 16 vCPUs (AMD EPYC)."]}